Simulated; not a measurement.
{"formula": "C6H15Cl3N3Sc", "space_group": "P2_1/m", "property": "spin–orbit splittings at the band edges", "method": {"name": "r²SCAN with spin–orbit coupling", "program": "dft", "known_error": "In our tests on 11 semiconductors with no atom heavier than tellurium, r²SCAN's split-off energies were typically 5% under the measured ones (in Carrier and Wei, arXiv:cond-mat/0403409), while its gaps are usually too narrow, and its spin splittings have had only one test against measurement (Sakano et al., arXiv:1205.3005)."}, "notes": ["The bands, and so the gap, were made self-consistent with spin–orbit coupling, with no atom moved.", "The crystal has an inversion, which with time reversal keeps every level twofold, so no band's spins are split.", "Coordinates of k are in the reciprocal axes of the conventional cell.", "The remaining notes are on the crystal's structure and ground state.", "In a crystal of molecules, the gap in r²SCAN+rVV10 was typically 35 to 45% narrower than by G₀W₀ in our tests."], "values": {"r²SCAN_gap_without_the_coupling_eV": 4.82, "r²SCAN_gap_with_the_coupling_eV": 4.81, "valence_top_at": "near k = (0.38, 0, −0.62)", "conduction_bottom_at": "near k = (0.5, 0.33, 0)", "valence_spin_splitting_meV": 0, "valence_spin_splitting_coefficient_α_eV_Å": 0, "conduction_spin_splitting_meV": 0, "conduction_spin_splitting_coefficient_α_eV_Å": 0}, "structure": {"cell": {"a": 7.365, "b": 11.963, "c": 7.981, "beta": 119.34}, "sites": [["N", "2e", 0.2187, 0.25, 0.4902], ["N", "4f", 0.4811, 0.1533, 0.7442], ["H", "2e", 0.0876, 0.25, 0.1873], ["H", "2e", 0.7143, 0.25, 0.723], ["H", "2e", 0.7231, 0.25, 0.9518], ["H", "4f", 0.0545, 0.6758, 0.7193], ["H", "4f", 0.2494, 0.076, 0.4956], ["H", "4f", 0.3309, 0.5545, 0.0165], ["H", "4f", 0.3011, 0.5264, 0.2198], ["H", "4f", 0.4414, 0.1493, 0.4597], ["H", "4f", 0.4703, 0.5183, 0.7849], ["Sc", "2e", 0.2346, 0.25, 0.7909], ["C", "2e", 0.0388, 0.25, 0.2969], ["C", "2e", 0.6213, 0.25, 0.7968], ["C", "4f", 0.3491, 0.1496, 0.5347], ["C", "4f", 0.4135, 0.5477, 0.1727], ["Cl", "2e", 0.4572, 0.25, 0.1314], ["Cl", "4f", 0.0149, 0.0904, 0.7132]], "relaxed_in": "r²SCAN+rVV10", "starting_structure": "a measured one from the Crystallography Open Database"}, "ground_state": {"method": "r²SCAN+rVV10", "program": "dft", "energy_above_hull_meV_per_atom": 160, "magnetic_order": "none"}, "notes_on_the_results": {"notes": ["Without the coupling, neither edge is a threefold level that lies clear of the other bands, so no split-off energy is given."]}, "run_times": {"this_property": ["r²SCAN single point, 2 runs (56 atoms): 9 s (18 k-points) and 12 s (60 k-points) on 16 vCPUs (AMD EPYC).", "r²SCAN single point with band energies, 3 runs (56 atoms, 18 k-points): from 14 s (bands at 38 k-points) to 19 s (bands at 41 k-points) on 16 vCPUs (AMD EPYC), summing to 50 s.", "r²SCAN+SOC single point with band energies (56 atoms, 18 k-points, with a search for the band edges over many further k-points): 23 s on 16 vCPUs (AMD EPYC).", "Together these used 25 vCPU-minutes."]}}